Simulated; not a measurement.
{"material": "amorphous Mg₀.₈P₀.₂O₁.₃ on InAs", "family": "amorphous insulators on silicon, germanium and other cubic channels", "design": {"channel": "InAs", "host": "Mg", "guest": "P", "share": 0.2, "nitrogen": 0}, "what": "one periodic stack of amorphous Mg₀.₈P₀.₂O₁.₃ and InAs(001), with two interfaces", "formula": "In48Mg64As40O116P16", "method": "A stack is periodic, with two abrupt interfaces on InAs(001), and has no native oxide, interlayer, hydrogen or fixed charge. Both of the channel's faces end in In. The insulator has just enough extra anions to take the electrons of the faces' cut bonds. The insulator was melted and quenched between the faces by the learned potential PET-MAD, with every mass set to 25 u, under restraints that keep the channel whole, its back bonds free of anions, the anions apart and the film unpolarised. Then r²SCAN relaxed it for up to about eight steps at one k-point, with the channel's inner planes held, and lined up the two sides by the potentials at their atoms. The insulator's edges are medians over 6 cells of the glass alone, which PET-MAD quenched and r²SCAN relaxed. They are from PBE0 with 1/ε∞ of exact exchange, in one snapshot of PET-MAD's zero-point and 300 K vibrations. The channel's edges are HSE06's at r²SCAN's lattice, with the valence edge raised as spin–orbit coupling raises r²SCAN's. The code is our DFT code, but for the channel's lattice and spin–orbit shift and the glass's ε∞, which are VASP's.", "check_against_measurements": {"summary": "This method failed its check, against internal photoemission from one group on 12 channels and photoemission from seven groups on silicon. Between channels, a change in the insulator's conduction edge over the channel's valence edge was 0.68 eV off (root mean square), where 0.5 was allowed and predicting no change gives 0.70. A change of insulator was 0.69 eV off for electrons, against 0.64, and 0.87 for holes, against 0.92. Without silica, both were about twice as far off as predicting no change. Against internal photoemission, the conduction edges of insulators other than silica lay 0.5 eV too low on silicon, on average, and 0.5 eV too high on germanium. Barriers for holes were 0.7 eV too high on average, and Al₂O₃'s and HfO₂'s on silicon 0.9 to 2.3 eV too high. Nine of the alloy channels weren't compared, SiGe among them. The channel's gap, which the barrier for electrons subtracts, is unchecked, as are the density, the permittivity and the bonds.", "properties": {}}, "caveats": ["The potential feels no long-range field, and it sets where the ions near the interface end up, and so the interface's dipole. Melting eight pairs again in r²SCAN moved their mean barriers by up to 0.7 eV, and the standard errors leave that out.", "A stack has a gap if r²SCAN gives it over 0.3 eV at its one k-point. The others are averaged in, and the mean is unsound if they are the majority.", "By our own rule, a cell is partly crystallised if its cations' strongest Bragg peak is over half a perfect crystal's. Glassy ones have 0.15 to 0.4 of it, and some lie between.", "The hybrid's gaps of these glasses can miss those of real films by about 2 eV either way. Silica's is 9.9 eV against a measured 8.9 (Afanas'ev and Stesmans, 2000)."], "this_stack": {"electron_barrier_ev": 3.39, "hole_barrier_ev": 3.246, "r2scan_gap_at_one_k_point_ev": 1.32}, "mean_of_all_stacks": {"electron_barrier_ev": 3.631, "hole_barrier_ev": 3.005, "percent_with_a_gap": 100.0}, "partly_crystallised": false, "strongest_bragg_peak_of_the_cations": 0.141, "mean_atom_of_the_channel_faces": {"bonds_to_insulator_anions": 2.438, "bonds_to_insulator_cations": 0.625, "bonds_along_the_face": 0.0, "share_with_under_four_bonds": 0.062}, "largest_force_left_ev_angstrom": 0.109, "quench_ps": 14.7, "structure_from_learned_potential": {"lattice_angstrom": [[12.219, 0.0, 0.0], [0.0, 12.219, 0.0], [0.0, 0.0, 33.294]], "sites_fractional": [["In", 0.0057, 0.0276, 0.455], ["In", 0.2198, 0.2468, 0.4678], ["In", 0.0094, 0.5199, 0.4458], ["In", 0.2047, 0.7471, 0.4716], ["In", 0.5184, 0.0172, 0.4551], ["In", 0.7748, 0.3085, 0.4559], ["In", 0.5134, 0.5544, 0.454], ["In", 0.742, 0.7431, 0.4565], ["As", 0.1396, 0.3791, 0.4114], ["As", 0.3741, 0.1381, 0.4176], ["As", 0.1196, 0.8772, 0.415], ["As", 0.3596, 0.651, 0.4148], ["As", 0.6178, 0.3948, 0.4142], ["As", 0.8675, 0.1436, 0.4141], ["As", 0.6349, 0.883, 0.4117], ["As", 0.8689, 0.6367, 0.4068], ["In", 0.0058, 0.2563, 0.3671], ["In", 0.2555, 0.0021, 0.3699], ["In", 0.0055, 0.7576, 0.3654], ["In", 0.2628, 0.5088, 0.3667], ["In", 0.4993, 0.2511, 0.3681], ["In", 0.7573, 0.0081, 0.366], ["In", 0.4998, 0.7545, 0.3671], ["In", 0.7501, 0.5011, 0.3647], ["As", 0.125, 0.125, 0.3211], ["As", 0.375, 0.375, 0.3211], ["As", 0.125, 0.625, 0.3211], ["As", 0.375, 0.875, 0.3211], ["As", 0.625, 0.125, 0.3211], ["As", 0.875, 0.375, 0.3211], ["As", 0.625, 0.625, 0.3211], ["As", 0.875, 0.875, 0.3211], ["In", 0.0, 0.0, 0.2752], ["In", 0.25, 0.25, 0.2752], ["In", 0.0, 0.5, 0.2752], ["In", 0.25, 0.75, 0.2752], ["In", 0.5, 0.0, 0.2752], ["In", 0.75, 0.25, 0.2752], ["In", 0.5, 0.5, 0.2752], ["In", 0.75, 0.75, 0.2752], ["As", 0.125, 0.375, 0.2294], ["As", 0.375, 0.125, 0.2294], ["As", 0.125, 0.875, 0.2294], ["As", 0.375, 0.625, 0.2294], ["As", 0.625, 0.375, 0.2294], ["As", 0.875, 0.125, 0.2294], ["As", 0.625, 0.875, 0.2294], ["As", 0.875, 0.625, 0.2294], ["In", 0.0, 0.25, 0.1835], ["In", 0.25, 0.0, 0.1835], ["In", 0.0, 0.75, 0.1835], ["In", 0.25, 0.5, 0.1835], ["In", 0.5, 0.25, 0.1835], ["In", 0.75, 0.0, 0.1835], ["In", 0.5, 0.75, 0.1835], ["In", 0.75, 0.5, 0.1835], ["As", 0.125, 0.125, 0.1376], ["As", 0.375, 0.375, 0.1376], ["As", 0.125, 0.625, 0.1376], ["As", 0.375, 0.875, 0.1376], ["As", 0.625, 0.125, 0.1376], ["As", 0.875, 0.375, 0.1376], ["As", 0.625, 0.625, 0.1376], ["As", 0.875, 0.875, 0.1376], ["In", 0.0089, 0.9955, 0.0908], ["In", 0.2452, 0.2561, 0.0903], ["In", 0.9982, 0.4996, 0.0919], ["In", 0.2517, 0.7478, 0.0899], ["In", 0.501, 0.9997, 0.092], ["In", 0.752, 0.2529, 0.0903], ["In", 0.5006, 0.5009, 0.0902], ["In", 0.7504, 0.749, 0.0928], ["As", 0.1194, 0.3838, 0.0406], ["As", 0.3777, 0.1287, 0.045], ["As", 0.1264, 0.8684, 0.0414], ["As", 0.3807, 0.6279, 0.0407], ["As", 0.6464, 0.3967, 0.0432], ["As", 0.8942, 0.1349, 0.0469], ["As", 0.6222, 0.8682, 0.0463], ["As", 0.8876, 0.6392, 0.0479], ["In", 0.0155, 0.2461, 0.9888], ["In", 0.286, 0.9689, 0.0023], ["In", 0.9884, 0.7535, 0.9873], ["In", 0.2076, 0.5494, 0.9984], ["In", 0.5007, 0.2762, 0.0091], ["In", 0.7647, 0.9964, 0.0112], ["In", 0.5093, 0.7549, 0.9895], ["In", 0.7704, 0.5527, 0.9909], ["O", 0.4195, 0.7149, 0.7773], ["Mg", 0.811, 0.3122, 0.7549], ["O", 0.9766, 0.9085, 0.8202], ["O", 0.7951, 0.0796, 0.8087], ["O", 0.5101, 0.6644, 0.5606], ["Mg", 0.5223, 0.3141, 0.6234], ["O", 0.6056, 0.6723, 0.486], ["Mg", 0.9434, 0.6619, 0.5301], ["P", 0.0932, 0.25, 0.5625], ["Mg", 0.3568, 0.4944, 0.8729], ["Mg", 0.5625, 0.3925, 0.742], ["O", 0.071, 0.664, 0.7839], ["O", 0.7639, 0.8223, 0.6761], ["Mg", 0.739, 0.6927, 0.6428], ["Mg", 0.0896, 0.6726, 0.7275], ["O", 0.4344, 0.9184, 0.7709], ["Mg", 0.9052, 0.8524, 0.7699], ["O", 0.6008, 0.0793, 0.5088], ["O", 0.9887, 0.5244, 0.7186], ["O", 0.6049, 0.2068, 0.6533], ["O", 0.0835, 0.2933, 0.5198], ["Mg", 0.7339, 0.7375, 0.8268], ["O", 0.4849, 0.1406, 0.9204], ["Mg", 0.4397, 0.5303, 0.9512], ["O", 0.4306, 0.3554, 0.9619], ["O", 0.9169, 0.3593, 0.8932], ["O", 0.1656, 0.0242, 0.8785], ["O", 0.7731, 0.5029, 0.8971], ["Mg", 0.7117, 0.4866, 0.8009], ["Mg", 0.9237, 0.9851, 0.9365], ["O", 0.2971, 0.7568, 0.6241], ["O", 0.1715, 0.3623, 0.7185], ["O", 0.0168, 0.8341, 0.7215], ["O", 0.36, 0.2765, 0.5109], ["Mg", 0.9097, 0.1487, 0.7079], ["O", 0.4983, 0.2277, 0.7505], ["Mg", 0.9262, 0.6032, 0.7968], ["Mg", 0.518, 0.9392, 0.8211], ["Mg", 0.4408, 0.8315, 0.9144], ["Mg", 0.4917, 0.3298, 0.9052], ["O", 0.7632, 0.0303, 0.5575], ["O", 0.124, 0.2807, 0.9422], ["Mg", 0.0754, 0.2164, 0.7944], ["Mg", 0.7476, 0.2694, 0.6666], ["O", 0.5401, 0.2255, 0.8555], ["O", 0.9686, 0.2561, 0.7506], ["O", 0.417, 0.5006, 0.8161], ["O", 0.6327, 0.8875, 0.536], ["Mg", 0.3444, 0.689, 0.5721], ["O", 0.6383, 0.6396, 0.9623], ["O", 0.2532, 0.6211, 0.8612], ["Mg", 0.2547, 0.4342, 0.606], ["O", 0.3418, 0.0197, 0.6378], ["Mg", 0.5499, 0.0101, 0.9545], ["O", 0.3796, 0.865, 0.5578], ["P", 0.3488, 0.9339, 0.5204], ["O", 0.9488, 0.4625, 0.6467], ["O", 0.1902, 0.9453, 0.7032], ["O", 0.2413, 0.5167, 0.7764], ["Mg", 0.125, 0.0199, 0.5297], ["Mg", 0.6535, 0.9078, 0.7048], ["Mg", 0.1344, 0.5493, 0.824], ["O", 0.6282, 0.5462, 0.7545], ["O", 0.3686, 0.423, 0.565], ["O", 0.6417, 0.6091, 0.8336], ["Mg", 0.4654, 0.1735, 0.5498], ["P", 0.8964, 0.4976, 0.6879], ["O", 0.3928, 0.8148, 0.7101], ["Mg", 0.3198, 0.7404, 0.8269], ["Mg", 0.874, 0.1042, 0.599], ["Mg", 0.2681, 0.3475, 0.9372], ["Mg", 0.7717, 0.1513, 0.9281], ["O", 0.8185, 0.7127, 0.7764], ["O", 0.8711, 0.6649, 0.9527], ["Mg", 0.2879, 0.9025, 0.6064], ["P", 0.4994, 0.1193, 0.8755], ["P", 0.7191, 0.9963, 0.7905], ["O", 0.7727, 0.3095, 0.5236], ["O", 0.5649, 0.0489, 0.58], ["O", 0.1417, 0.1055, 0.4786], ["O", 0.9858, 0.636, 0.8527], ["Mg", 0.7108, 0.6637, 0.7293], ["O", 0.2066, 0.5765, 0.59], ["O", 0.1324, 0.9267, 0.5862], ["Mg", 0.5939, 0.2133, 0.7973], ["Mg", 0.7418, 0.7713, 0.9456], ["O", 0.1924, 0.0247, 0.9531], ["O", 0.6114, 0.6222, 0.6669], ["Mg", 0.2455, 0.6706, 0.9212], ["O", 0.9736, 0.2255, 0.5765], ["O", 0.0568, 0.0162, 0.756], ["O", 0.9732, 0.9821, 0.5131], ["O", 0.0677, 0.6345, 0.489], ["Mg", 0.1272, 0.9893, 0.8085], ["O", 0.6073, 0.0507, 0.7836], ["Mg", 0.3411, 0.2024, 0.7599], ["O", 0.5323, 0.0088, 0.6894], ["O", 0.5691, 0.4198, 0.6838], ["O", 0.5254, 0.4812, 0.6183], ["Mg", 0.8587, 0.8943, 0.5368], ["O", 0.829, 0.6027, 0.6833], ["Mg", 0.2891, 0.2266, 0.8432], ["O", 0.9904, 0.7937, 0.5604], ["Mg", 0.5143, 0.5071, 0.5604], ["O", 0.2791, 0.6762, 0.5187], ["O", 0.7585, 0.7521, 0.8852], ["O", 0.6705, 0.4844, 0.5413], ["Mg", 0.8798, 0.6401, 0.895], ["Mg", 0.5268, 0.6026, 0.7932], ["O", 0.2165, 0.1372, 0.8001], ["Mg", 0.8675, 0.5145, 0.5964], ["O", 0.2305, 0.9089, 0.5081], ["Mg", 0.701, 0.9142, 0.8846], ["O", 0.4284, 0.8899, 0.4872], ["O", 0.4044, 0.4456, 0.7438], ["O", 0.8404, 0.4127, 0.9609], ["P", 0.0729, 0.9542, 0.7168], ["O", 0.8186, 0.0199, 0.8943], ["Mg", 0.3627, 0.9743, 0.6933], ["O", 0.9325, 0.1501, 0.9442], ["O", 0.7249, 0.3027, 0.9122], ["P", 0.5343, 0.5245, 0.6619], ["O", 0.3322, 0.3324, 0.8838], ["P", 0.4578, 0.8106, 0.7498], ["Mg", 0.6885, 0.6538, 0.545], ["O", 0.6899, 0.8973, 0.8203], ["O", 0.2862, 0.3735, 0.6601], ["O", 0.4568, 0.4596, 0.5029], ["Mg", 0.2701, 0.1521, 0.6181], ["O", 0.9308, 0.944, 0.6059], ["Mg", 0.1637, 0.5644, 0.5328], ["Mg", 0.6307, 0.5876, 0.8926], ["O", 0.9062, 0.4035, 0.4695], ["Mg", 0.5924, 0.1512, 0.7106], ["O", 0.1382, 0.2292, 0.6584], ["O", 0.2955, 0.2, 0.7036], ["O", 0.2453, 0.4427, 0.5038], ["O", 0.4109, 0.6922, 0.9404], ["Mg", 0.9106, 0.0439, 0.846], ["O", 0.8833, 0.1949, 0.649], ["O", 0.5791, 0.0245, 0.8691], ["O", 0.605, 0.8677, 0.9317], ["Mg", 0.9428, 0.3574, 0.8348], ["O", 0.4112, 0.2116, 0.6039], ["O", 0.9916, 0.1881, 0.8448], ["Mg", 0.9354, 0.374, 0.5249], ["P", 0.7009, 0.3677, 0.556], ["P", 0.221, 0.2878, 0.6859], ["O", 0.7717, 0.3772, 0.5943], ["O", 0.6728, 0.3409, 0.7842], ["O", 0.2534, 0.862, 0.9104], ["O", 0.1658, 0.1481, 0.5678], ["O", 0.581, 0.7922, 0.7405], ["Mg", 0.9992, 0.2989, 0.6344], ["O", 0.7524, 0.1901, 0.7195], ["O", 0.207, 0.8543, 0.8219], ["P", 0.8116, 0.3932, 0.9162], ["P", 0.3429, 0.447, 0.784], ["Mg", 0.3442, 0.7039, 0.6744], ["P", 0.3538, 0.4011, 0.5196], ["O", 0.8137, 0.7478, 0.5126], ["Mg", 0.5015, 0.0859, 0.6342], ["P", 0.6406, 0.0099, 0.5463], ["O", 0.32, 0.3288, 0.7969], ["O", 0.6768, 0.092, 0.9703], ["O", 0.9889, 0.0076, 0.6872], ["P", 0.1636, 0.952, 0.9171], ["O", 0.3646, 0.0548, 0.5278], ["O", 0.084, 0.3898, 0.8113], ["O", 0.4268, 0.8445, 0.8555], ["O", 0.4242, 0.9153, 0.9711], ["P", 0.0268, 0.8638, 0.5958], ["O", 0.2019, 0.6309, 0.6885], ["O", 0.9652, 0.5133, 0.5506], ["O", 0.4187, 0.5645, 0.6749], ["O", 0.8676, 0.452, 0.7952], ["O", 0.8534, 0.8827, 0.9739], ["Mg", 0.2999, 0.9447, 0.8569], ["Mg", 0.286, 0.4962, 0.7049], ["Mg", 0.0207, 0.2268, 0.9016], ["O", 0.3913, 0.0865, 0.8536], ["O", 0.504, 0.4912, 0.8995], ["Mg", 0.0429, 0.4018, 0.7537], ["Mg", 0.1601, 0.6734, 0.6324], ["O", 0.051, 0.8981, 0.9225], ["O", 0.8257, 0.4004, 0.7013], ["O", 0.1317, 0.674, 0.966], ["O", 0.7861, 0.6485, 0.5913], ["O", 0.1313, 0.3395, 0.5918], ["Mg", 0.5132, 0.7805, 0.5213], ["O", 0.2777, 0.5101, 0.9411], ["Mg", 0.9133, 0.8707, 0.667], ["O", 0.7672, 0.9443, 0.7521], ["O", 0.0393, 0.791, 0.6339], ["O", 0.5925, 0.3069, 0.5641], ["Mg", 0.0646, 0.7723, 0.8308]]}, "structure_after_r2scan": {"lattice_angstrom": [[12.219, 0.0, 0.0], [0.0, 12.219, 0.0], [0.0, 0.0, 33.294]], "sites_fractional": [["In", 0.9972, 0.0164, 0.4562], ["In", 0.208, 0.238, 0.4695], ["In", 0.0007, 0.5041, 0.4475], ["In", 0.1986, 0.7353, 0.4723], ["In", 0.507, 0.0074, 0.4571], ["In", 0.7638, 0.2956, 0.4577], ["In", 0.5058, 0.5428, 0.4553], ["In", 0.7338, 0.734, 0.4587], ["As", 0.1345, 0.3706, 0.4117], ["As", 0.3671, 0.1331, 0.4188], ["As", 0.1155, 0.8694, 0.416], ["As", 0.3557, 0.6451, 0.4154], ["As", 0.6129, 0.3878, 0.4144], ["As", 0.8624, 0.1368, 0.4148], ["As", 0.6301, 0.8778, 0.4137], ["As", 0.8651, 0.6296, 0.409], ["In", 1.0, 0.2509, 0.3676], ["In", 0.2513, 0.9975, 0.3707], ["In", 1.0, 0.752, 0.3662], ["In", 0.2576, 0.5038, 0.3675], ["In", 0.4938, 0.2455, 0.3687], ["In", 0.7522, 0.0027, 0.3668], ["In", 0.4962, 0.7503, 0.368], ["In", 0.7461, 0.4965, 0.3656], ["As", 0.125, 0.125, 0.3211], ["As", 0.375, 0.375, 0.3211], ["As", 0.125, 0.625, 0.3211], ["As", 0.375, 0.875, 0.3211], ["As", 0.625, 0.125, 0.3211], ["As", 0.875, 0.375, 0.3211], ["As", 0.625, 0.625, 0.3211], ["As", 0.875, 0.875, 0.3211], ["In", 0.0, 0.0, 0.2752], ["In", 0.25, 0.25, 0.2752], ["In", 0.0, 0.5, 0.2752], ["In", 0.25, 0.75, 0.2752], ["In", 0.5, 0.0, 0.2752], ["In", 0.75, 0.25, 0.2752], ["In", 0.5, 0.5, 0.2752], ["In", 0.75, 0.75, 0.2752], ["As", 0.125, 0.375, 0.2294], ["As", 0.375, 0.125, 0.2294], ["As", 0.125, 0.875, 0.2294], ["As", 0.375, 0.625, 0.2294], ["As", 0.625, 0.375, 0.2294], ["As", 0.875, 0.125, 0.2294], ["As", 0.625, 0.875, 0.2294], ["As", 0.875, 0.625, 0.2294], ["In", 0.0, 0.25, 0.1835], ["In", 0.25, 0.0, 0.1835], ["In", 0.0, 0.75, 0.1835], ["In", 0.25, 0.5, 0.1835], ["In", 0.5, 0.25, 0.1835], ["In", 0.75, 0.0, 0.1835], ["In", 0.5, 0.75, 0.1835], ["In", 0.75, 0.5, 0.1835], ["As", 0.125, 0.125, 0.1376], ["As", 0.375, 0.375, 0.1376], ["As", 0.125, 0.625, 0.1376], ["As", 0.375, 0.875, 0.1376], ["As", 0.625, 0.125, 0.1376], ["As", 0.875, 0.375, 0.1376], ["As", 0.625, 0.625, 0.1376], ["As", 0.875, 0.875, 0.1376], ["In", 0.0095, 0.9942, 0.0907], ["In", 0.2463, 0.2538, 0.0897], ["In", 0.0007, 0.4969, 0.0918], ["In", 0.2529, 0.7452, 0.0902], ["In", 0.5014, 0.9975, 0.092], ["In", 0.7528, 0.2504, 0.0904], ["In", 0.5024, 0.4976, 0.0896], ["In", 0.7522, 0.7464, 0.0926], ["As", 0.1132, 0.3729, 0.0405], ["As", 0.3759, 0.1212, 0.0447], ["As", 0.1214, 0.8596, 0.0425], ["As", 0.3776, 0.6209, 0.0414], ["As", 0.6462, 0.3899, 0.0422], ["As", 0.8884, 0.1285, 0.0464], ["As", 0.615, 0.8575, 0.0471], ["As", 0.8875, 0.6338, 0.0481], ["In", 0.9953, 0.244, 0.9874], ["In", 0.2825, 0.9579, 0.0041], ["In", 0.9869, 0.7458, 0.986], ["In", 0.2045, 0.5367, 0.0], ["In", 0.5048, 0.2611, 0.0083], ["In", 0.7577, 0.9853, 0.0132], ["In", 0.5075, 0.7392, 0.9887], ["In", 0.7723, 0.5385, 0.9915], ["O", 0.4097, 0.6904, 0.7796], ["Mg", 0.797, 0.2806, 0.7553], ["O", 0.9633, 0.8869, 0.8188], ["O", 0.7812, 0.0567, 0.81], ["O", 0.5011, 0.6497, 0.5617], ["Mg", 0.508, 0.2975, 0.627], ["O", 0.5978, 0.6601, 0.4872], ["Mg", 0.9372, 0.644, 0.5301], ["P", 0.0838, 0.2389, 0.5635], ["Mg", 0.347, 0.4741, 0.8742], ["Mg", 0.5484, 0.3678, 0.7429], ["O", 0.0586, 0.6405, 0.7837], ["O", 0.7501, 0.805, 0.6762], ["Mg", 0.7183, 0.674, 0.6453], ["Mg", 0.0696, 0.65, 0.7269], ["O", 0.4241, 0.8933, 0.773], ["Mg", 0.8891, 0.8288, 0.7691], ["O", 0.59, 0.0678, 0.5101], ["O", 0.9686, 0.5049, 0.7197], ["O", 0.5897, 0.1869, 0.6554], ["O", 0.081, 0.285, 0.521], ["Mg", 0.7233, 0.7146, 0.8284], ["O", 0.4766, 0.1244, 0.9232], ["Mg", 0.4315, 0.5116, 0.9521], ["O", 0.4229, 0.3397, 0.9636], ["O", 0.9084, 0.3389, 0.8937], ["O", 0.1422, 0.9971, 0.8821], ["O", 0.7678, 0.4855, 0.9027], ["Mg", 0.7007, 0.4596, 0.8018], ["Mg", 0.9127, 0.9694, 0.9382], ["O", 0.285, 0.7393, 0.6257], ["O", 0.1509, 0.3471, 0.7204], ["O", 0.0008, 0.8102, 0.7209], ["O", 0.355, 0.2598, 0.5113], ["Mg", 0.9022, 0.1255, 0.7068], ["O", 0.4849, 0.203, 0.7517], ["Mg", 0.9136, 0.5809, 0.7976], ["Mg", 0.5047, 0.9166, 0.8232], ["Mg", 0.4281, 0.8155, 0.916], ["Mg", 0.4793, 0.3101, 0.9067], ["O", 0.7514, 0.0151, 0.558], ["O", 0.1114, 0.266, 0.9425], ["Mg", 0.0664, 0.197, 0.7951], ["Mg", 0.7359, 0.2428, 0.6666], ["O", 0.5259, 0.202, 0.8568], ["O", 0.9553, 0.2307, 0.7516], ["O", 0.4087, 0.4712, 0.8175], ["O", 0.6186, 0.8744, 0.5362], ["Mg", 0.337, 0.675, 0.5737], ["O", 0.6366, 0.6222, 0.9634], ["O", 0.2438, 0.6003, 0.862], ["Mg", 0.2459, 0.4182, 0.6068], ["O", 0.3302, 0.002, 0.6395], ["Mg", 0.5423, 0.9919, 0.9566], ["O", 0.3675, 0.8502, 0.5591], ["P", 0.3373, 0.92, 0.5219], ["O", 0.9293, 0.4458, 0.6477], ["O", 0.1775, 0.9136, 0.7008], ["O", 0.2339, 0.4972, 0.7782], ["Mg", 0.1164, 0.008, 0.531], ["Mg", 0.6404, 0.8857, 0.7063], ["Mg", 0.1243, 0.5277, 0.8239], ["O", 0.6126, 0.5195, 0.7569], ["O", 0.3565, 0.4091, 0.564], ["O", 0.6344, 0.5836, 0.8359], ["Mg", 0.4531, 0.1598, 0.5521], ["P", 0.8766, 0.4762, 0.6892], ["O", 0.381, 0.7902, 0.7125], ["Mg", 0.3073, 0.721, 0.828], ["Mg", 0.8651, 0.0881, 0.5968], ["Mg", 0.2567, 0.3306, 0.9391], ["Mg", 0.7614, 0.1328, 0.9287], ["O", 0.8046, 0.6889, 0.7775], ["O", 0.8692, 0.6512, 0.9536], ["Mg", 0.2755, 0.8854, 0.6082], ["P", 0.4849, 0.0983, 0.8785], ["P", 0.705, 0.9732, 0.7924], ["O", 0.7584, 0.2942, 0.5252], ["O", 0.5538, 0.0348, 0.5811], ["O", 0.1324, 0.095, 0.4802], ["O", 0.9734, 0.6168, 0.853], ["Mg", 0.6931, 0.6372, 0.7316], ["O", 0.1993, 0.5608, 0.5889], ["O", 0.1223, 0.913, 0.5876], ["Mg", 0.5787, 0.1891, 0.7989], ["Mg", 0.7368, 0.7546, 0.9474], ["O", 0.187, 0.0064, 0.9548], ["O", 0.5905, 0.6039, 0.6693], ["Mg", 0.2385, 0.6524, 0.9223], ["O", 0.9611, 0.2159, 0.5744], ["O", 0.0498, 0.9925, 0.7536], ["O", 0.9639, 0.9709, 0.5144], ["O", 0.0648, 0.6168, 0.4906], ["Mg", 0.1142, 0.9655, 0.8063], ["O", 0.593, 0.0273, 0.7859], ["Mg", 0.3273, 0.1819, 0.7606], ["O", 0.5189, 0.9854, 0.6906], ["O", 0.5509, 0.4001, 0.6847], ["O", 0.5002, 0.4662, 0.6204], ["Mg", 0.8518, 0.8795, 0.5388], ["O", 0.8052, 0.5788, 0.6856], ["Mg", 0.2772, 0.2056, 0.8453], ["O", 0.9904, 0.7747, 0.5591], ["Mg", 0.5036, 0.4921, 0.5624], ["O", 0.2821, 0.663, 0.5178], ["O", 0.7483, 0.7321, 0.8867], ["O", 0.6598, 0.4693, 0.5441], ["Mg", 0.8716, 0.6225, 0.8963], ["Mg", 0.5159, 0.5776, 0.7967], ["O", 0.2048, 0.112, 0.8022], ["Mg", 0.8466, 0.4994, 0.5975], ["O", 0.2194, 0.8941, 0.5091], ["Mg", 0.6899, 0.8933, 0.8862], ["O", 0.4176, 0.8787, 0.4883], ["O", 0.3899, 0.4165, 0.7448], ["O", 0.8471, 0.3904, 0.9633], ["P", 0.0611, 0.9276, 0.715], ["O", 0.8081, 0.9992, 0.8952], ["Mg", 0.3525, 0.9473, 0.6937], ["O", 0.9211, 0.133, 0.9446], ["O", 0.7187, 0.2865, 0.9164], ["P", 0.5134, 0.5064, 0.6644], ["O", 0.3207, 0.3127, 0.8857], ["P", 0.4471, 0.7857, 0.7519], ["Mg", 0.6777, 0.6405, 0.5467], ["O", 0.6766, 0.8747, 0.8225], ["O", 0.2659, 0.3568, 0.6618], ["O", 0.4555, 0.4415, 0.5034], ["Mg", 0.2571, 0.1353, 0.621], ["O", 0.9178, 0.9228, 0.6029], ["Mg", 0.1702, 0.5502, 0.5308], ["Mg", 0.6234, 0.5678, 0.8955], ["O", 0.8991, 0.3851, 0.4709], ["Mg", 0.5799, 0.1269, 0.7118], ["O", 0.1169, 0.2132, 0.6608], ["O", 0.2747, 0.1848, 0.7054], ["O", 0.2453, 0.4274, 0.5001], ["O", 0.4058, 0.6736, 0.941], ["Mg", 0.8994, 0.0223, 0.8462], ["O", 0.8728, 0.1737, 0.6479], ["O", 0.562, 0.0011, 0.8721], ["O", 0.5967, 0.8477, 0.9346], ["Mg", 0.9319, 0.3342, 0.8356], ["O", 0.3969, 0.1964, 0.6062], ["O", 0.9804, 0.1668, 0.8451], ["Mg", 0.9227, 0.3559, 0.527], ["P", 0.6867, 0.3511, 0.558], ["P", 0.2, 0.2725, 0.6878], ["O", 0.7557, 0.3575, 0.5968], ["O", 0.6615, 0.3136, 0.7848], ["O", 0.2405, 0.8395, 0.9129], ["O", 0.1532, 0.1355, 0.57], ["O", 0.5699, 0.7676, 0.7419], ["Mg", 0.9832, 0.2853, 0.6343], ["O", 0.7423, 0.1613, 0.719], ["O", 0.1934, 0.8333, 0.8227], ["P", 0.8084, 0.3738, 0.919], ["P", 0.3316, 0.422, 0.7854], ["Mg", 0.3246, 0.6838, 0.6766], ["P", 0.3504, 0.3845, 0.5188], ["O", 0.8055, 0.7336, 0.5148], ["Mg", 0.4883, 0.0675, 0.6356], ["P", 0.6286, 0.9959, 0.5471], ["O", 0.3036, 0.3051, 0.7986], ["O", 0.6671, 0.0782, 0.9719], ["O", 0.9783, 0.9828, 0.6853], ["P", 0.1517, 0.9289, 0.9212], ["O", 0.3512, 0.0406, 0.53], ["O", 0.0716, 0.3686, 0.8116], ["O", 0.4108, 0.8253, 0.8573], ["O", 0.4157, 0.8988, 0.9721], ["P", 0.0183, 0.8456, 0.5951], ["O", 0.1832, 0.6098, 0.6887], ["O", 0.9404, 0.4966, 0.5514], ["O", 0.3993, 0.5449, 0.6789], ["O", 0.8572, 0.4284, 0.7957], ["O", 0.8419, 0.869, 0.9759], ["Mg", 0.2815, 0.925, 0.8589], ["Mg", 0.2669, 0.4768, 0.7084], ["Mg", 0.013, 0.2034, 0.902], ["O", 0.3734, 0.0667, 0.859], ["O", 0.4954, 0.4714, 0.9006], ["Mg", 0.0188, 0.3806, 0.7551], ["Mg", 0.1473, 0.6539, 0.6319], ["O", 0.0408, 0.8743, 0.9311], ["O", 0.8109, 0.3754, 0.7024], ["O", 0.1292, 0.6606, 0.968], ["O", 0.7691, 0.6352, 0.5942], ["O", 0.118, 0.3265, 0.594], ["Mg", 0.5003, 0.7647, 0.5217], ["O", 0.2698, 0.4932, 0.9426], ["Mg", 0.8984, 0.8492, 0.665], ["O", 0.7516, 0.9206, 0.7539], ["O", 0.0272, 0.7728, 0.6332], ["O", 0.5771, 0.2924, 0.5658], ["Mg", 0.0516, 0.7506, 0.8297]]}, "definitions": "The barrier for holes is the channel's valence edge less the insulator's, and that for electrons is the insulator's conduction edge less the channel's. By our own rule, the glass's valence edge passes over one filled level for every 20 anions, which in oxides usually puts it 0.2 to 0.7 eV under the highest, and with nitrogen can put it further. Its conduction edge passes over up to as many empty levels that are spread over fewer than ten atoms.", "run_times": ["r²SCAN and HSE06 on the channel's crystal in our DFT code (8 atoms): 52 s on 16 vCPUs (AMD EPYC).", "melt, quench and vibrations of the glass with PET-MAD, 6 runs (115 atoms): 2,788 to 2,899 s each on 4 vCPUs (AMD EPYC).", "r²SCAN relaxation of the glass in our DFT code, 6 runs (115 atoms): 151 to 711 s each on 16 vCPUs (AMD EPYC, Intel Xeon).", "levels of the glass in our DFT code, once with HSE06 and twice with dielectric-dependent PBE0, 6 runs (115 atoms): 219 to 520 s each on 16 vCPUs (AMD EPYC, Intel Xeon).", "melt and quench of the insulator on the channel with PET-MAD, 10 runs (284 atoms): 658 to 1,553 s each on 16 vCPUs (AMD EPYC, Intel Xeon).", "r²SCAN relaxation of the stack in our DFT code, 10 runs (284 atoms): 300 to 1,364 s each on 16 vCPUs (AMD EPYC, Intel Xeon)."]}